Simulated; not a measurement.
{"formula": "RhPdSn", "space_group": "P6_3/mmc", "property": "optical response and colour of a metal", "method": {"name": "r²SCAN", "program": "dft", "known_error": "In our tests on 21 metals, its reflectance near 633 nm missed the measured one by 4 percentage points in the median, but by 19 to 28 in copper, TiN and AuAl₂, and in an earlier test by 38 in VN."}, "notes": ["The spectrum is that of independent particles, without local fields or spin–orbit coupling. The free electrons' damping isn't calculated, but taken as 0.1 eV. The transitions between bands are smeared by 0.1 eV, and their lifetimes, which would smooth peaks and dips, are left out.", "A reflectance is a flat surface's at normal incidence, and the colour is that of its mirror reflection in daylight. They and ε are means over polarisations. The film is free-standing and has that mean ε, and the sunlight is AM1.5G. The sphere is far smaller than the wavelength, and a value for a range is a mean over photon energy.", "The lowest plasmon is taken as the first energy at which ε₁ rises through zero with an ε₂ under 2, or under 5 if that zero is sharp. The strongest peak of energy loss can lie far higher. Over 8 eV ε₁ often grazes zero, so the plasmon can be many eV wide, and another zero could have counted. Its energy hasn't been tested against measurement."], "caution": "The crystal's structure or ground state is in some doubt; see the notes after the results.", "values": {"unscreened_plasma_energy_of_free_electrons_eV": 4.83, "least_unscreened_plasma_energy_over_polarisations_eV": 3.64, "polarisation_of_plasmon_and_onset": "across c", "lowest_plasmon_eV": 14.73, "interband_onset_eV": null, "reflectance_percent": {"450 nm": 46, "550 nm": 50, "633 nm": 51, "650 nm": 52}, "permittivity_at_633_nm": {"ε1": -1.8, "ε2": 15}, "interband_ε2": {"0.5 eV": 69, "0.75 eV": 48, "1 eV": 29, "1.25 eV": 18, "1.5 eV": 16, "2 eV": 15, "3 eV": 9.6, "5 eV": 9.1}, "plasmonic_quality_−ε1/ε2_at_633_nm": 0.12, "colour_CIELAB": {"L*": 76, "a*": 0, "b*": 4, "C*": 4}, "sunlight_absorbed_by_an_opaque_piece_percent": 40, "daylight_through_a_10_nm_film_percent": 31, "width_of_hyperbolic_range_eV": 0.0, "absorption_of_a_small_sphere_in_water_um2_per_um3": {"400 to 700 nm": 21, "700 to 1350 nm": 6.8}, "mean_interband_ε2_from_800_to_2500_nm": 33}, "structure": {"cell": {"a": 4.488, "c": 5.591}, "sites": [["Rh", "2c", "1/3", "2/3", 0.25], ["Pd", "2a", 0, 0, 0], ["Sn", "2d", "1/3", "2/3", 0.75]], "relaxed_in": "r²SCAN", "starting_structure": "a calculated one from the Alexandria database"}, "ground_state": {"method": "r²SCAN", "program": "dft", "energy_above_hull_meV_per_atom": 19, "magnetic_order": "none"}, "notes_on_the_results": {"notes": ["The free electrons' plasma energy is 4.83 eV (5.3 across c and 3.6 along c). The plasmon is given for light polarised across c, where the crystal conducts best. That polarisation's ε₁ first rises through zero at 3.53 eV, but with an ε₂ of 6.7 that is too damped to count as a plasmon. The lowest zero that is sharp, or has little loss, is the plasmon at 14.73 eV.", "Up to 8 eV, the mean ε₂ of the transitions between bands has a local peak of 9.0 at 5.0 eV. For light polarised across c, the ε₂ of the transitions between bands is already over 1 at 0.3 eV, the lowest energy that is looked at, so no onset is given. A clear window, in which it stays under 1 just above the plasmon, is looked for only where the plasmon lies under 5 eV.", "At 633 nm, by axis, ε is −2.8 + 15i across c and 0.27 + 14i along c. Depending on the polarisation, it reflects 53% across c and 47% along c, a contrast of 6 points.", "Between 0.5 and 5 eV, a small sphere of it in water absorbs with its most prominent peak at 3.65 eV, where its cross-section for each volume is 43 μm² per μm³ and ε is −1.4 + 8.5i for the polarisation that absorbs most. The sphere's plasmon needs ε₁ near −3.5 and a small ε₂.", "From 2.62 eV to 3.35 eV, ε₁ is negative for one polarisation and positive for another, and that is the widest of several such stretches. But to count as hyperbolic it has to be larger in size than ε₂ in both, and no such range is 0.05 eV wide. Within that stretch it comes nearest at 3.00 eV, where ε is −2.1 + 9.6i across c and 3.3 + 10i along c.", "The remaining notes are on the crystal's structure and ground state.", "The crystal lies 19 meV per atom above another structure of this formula, one from OQMD in space group Pnma."]}, "run_times": {"this_property": ["r²SCAN single point with independent-particle optics (6 atoms, 800 k-points, 101 bands, k·p interpolation between the k-points): 65 s on 4 vCPUs (AMD EPYC)."]}}